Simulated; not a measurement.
{"formula": "Li2NbCl6", "space_group": "Pnnm", "property": "refractive index and optical absorption", "method": {"name": "r²SCAN by independent particles, moved to HSE06's gap, without excitons, local fields, phonons or spin–orbit coupling", "program": "dft", "known_error": "We have no test on magnets, and in our tests on 54 other crystals with direct gaps over 1.2 eV, it missed the refractive index measured below the gap by 3% on average."}, "notes": ["The onsets share the error of HSE06's gap. In our one test on a magnet of a 4d or 5d metal HSE06's gap was about 2 eV wider than the measured one, and in 44 magnetic insulators of 3d metals it missed by 0.7 eV on average.", "The remaining notes are on the crystal's structure and ground state.", "r²SCAN can choose the wrong magnetic order, or give one to a crystal that really has none."], "caution": "Some of these results are doubtful; see the notes after them.", "values": {"refractive_index_at_long_wavelengths": 1.91, "electronic_permittivity": 3.63, "refractive_index_at_589_nm": 1.92, "refractive_index_at_589_nm_by_polarisation": {"along a": 1.9, "along b": 1.94, "along c": 1.91}, "birefringence_at_long_wavelengths": 0.051, "birefringence_at_589_nm": 0.094, "abbe_number": null, "onset_of_direct_absorption_at_1_per_μm_eV": 1.78, "onset_above_band_gap_eV": 0.06, "onset_of_direct_absorption_at_10_per_μm_eV": 4.29, "direct_absorption_at_589_nm_per_μm": 0, "efficiency_of_an_ideal_solar_cell_0.5_μm_thick_by_direct_absorption_percent": 12.0}, "structure": {"cell": {"a": 5.945, "b": 6.332, "c": 10.678}, "sites": [["Li", "4e", 0, 0, 0.1742], ["Nb", "2c", 0, 0.5, 0], ["Cl", "4g", 0.227, 0.1798, 0], ["Cl", "8h", 0.234, 0.6621, 0.159]], "relaxed_in": "r²SCAN", "starting_structure": "a calculated one from the Alexandria database"}, "ground_state": {"method": "r²SCAN", "program": "dft", "energy_above_hull_meV_per_atom": 22, "magnetic_order": "antiferromagnetic"}, "notes_on_the_results": {"notes": ["Every transition is moved up by 1.18 eV, which makes the least direct gap 1.73 eV, as in HSE06. That is also its band gap, to within 0.02 eV.", "The transition across r²SCAN's least direct gap is forbidden or nearly so: its Kane energy 2|p|²/m is under 0.01 eV. The first transition at that point whose mean Kane energy is 1 eV or more lies 3.02 eV higher.", "Some polarisation reaches 1 per μm at 1.76 eV, and each has done so by 2.26 eV. But they don't all reach it at once until 4.13 eV. By axis, it is first reached at 1.80 eV along a, 1.80 eV along b and 1.76 eV along c.", "Up to 9 eV, the mean ε₂, smoothed by 0.1 eV, has 7 peaks, of which the lowest in energy and the most prominent are 0.43 at 1.9 eV, 3.8 at 4.8 eV, 3.9 at 7.7 eV and 3.4 at 8.7 eV.", "The mean index rises by 0.0270 from 656 to 486 nm, for an Abbe number of 34.0, which doesn't count, since the crystal absorbs at or near those wavelengths.", "Sunlight (AM1.5G) offers 22.0 mA/cm² above the band gap of 1.72 eV, of which a film 500 nm thick on a mirror, with no reflection at its front, absorbs 9.3. With only the radiative loss of a perfect absorber with that gap, a film's efficiency would be 12.0%. That is as uncertain as the absorption near the edge.", "The shift exceeds the gap that it corrects, so the strength of the absorption near the edge is uncertain. Where that absorption is strong, the index is uncertain too, even at long wavelengths. In a magnet one shift for all transitions is crude, and those within an ion's own shell, which colour many such crystals, are missing.", "The order of its spins splits polarisations that the given structure makes alike, so the spread of the onsets is unsure, and the birefringence may owe something to that order.", "The remaining notes are on the crystal's structure and ground state.", "Without a U, the gap in r²SCAN of a compound with moments on an open d shell can be several times too narrow."]}, "run_times": {"this_property": ["HSE06 single point with band energies (36 atoms, 8 k-points, bands at 4 k-points, spin-polarised): 66 s on 32 vCPUs (Intel Xeon).", "r²SCAN single point with independent-particle optics (36 atoms, 60 k-points, 30-point k-mesh for the optics, 292 bands, k·p interpolation between the k-points, spin-polarised): 3.3 min on 16 vCPUs (Intel Xeon).", "r²SCAN single point with independent-particle optics (36 atoms, 60 k-points, 1 k-point for the optics, 72 empty bands, spin-polarised): 78 s on 16 vCPUs (Intel Xeon).", "Together these used 1.8 vCPU-hours."]}}